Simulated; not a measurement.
{"formula": "Ca0.369Mg0.631O", "space_group": "Fm-3m", "property": "random alloy", "of": {"alloy": "Ca1-xMgxO", "x": 0.631}, "method": {"name": "r²SCAN on a special quasirandom cell of 130 atoms, at 0 K and without the entropy of mixing; the gap is HSE06's without spin–orbit coupling, self-consistent on one k-point, plus what a dense mesh adds in the end members, and with degenerate band edges averaged", "program": "The DFT code, and icet 4.0 for the arrangement", "known_error": "In our tests on four oxides of alkali or alkaline-earth metals to which it gave over 4 eV, HSE06 was 1.0 to 1.7 eV narrower than the measured band gap; in 15 alloys, mostly of tetrahedral semiconductors, its bowing was 0.2 eV off on average."}, "notes": ["The distances are means over each shared site's 6 nearest atoms.", "The formation energy is relative to fcc Ca, hcp Mg and O₂ molecules.", "Our list of phases has no other structure of this formula, so none was compared.", "In hindsight, the tests on four oxides probably overstate HSE06's error by about a fifth, since for Li₂O and CaO they set its indirect gap against a measured one that is probably direct. With its direct gaps for those two, HSE06 is about 0.8 to 1.35 eV too narrow."], "structure": {"cell": {"a": 4.452}, "sites": [[{"Ca": 0.369, "Mg": 0.631}, "4a", 0, 0, 0], ["O", "4b", 0.5, 0.5, 0.5]], "relaxed_in": "r²SCAN", "starting_structure": "one between the relaxed CaO and MgO, both begun in the structure of CaO, which is a measured one from the Crystallography Open Database"}, "values": {"band_gap_eV": 5.89, "band_gap_with_spin_orbit_eV": 5.88, "gap_type": "direct", "valence_top_at": "Γ", "conduction_bottom_at": "Γ", "bowing_at_this_x_eV": 2.44, "end_members_gaps_in_this_structure_eV": {"CaO": 5.31, "MgO": 6.54}, "mixing_energy_meV_per_atom": 105.0, "interaction_parameter_eV_per_shared_site": 0.902, "formation_energy_eV_per_atom": -2.959, "density_g_per_cm3": 3.47, "volume_Å3_per_atom": 11.03, "volume_above_vegards_law_percent": 2.0, "mean_nearest_neighbour_distances_Å": {"Ca–O": 2.3, "Mg–O": 2.18}}, "ground_state": {"method": "r²SCAN", "program": "dft", "energy_above_hull_meV_per_atom": 105}, "notes_on_the_results": {"notes": ["The bowing is of the gap at Γ, which is 6.31 eV in CaO and 6.54 in MgO.", "The structure is the supercell's average, in CaO's symmetry, and the atoms lie up to 0.28 Å from its sites. A learned potential took the relaxation's first steps, and DFT finished it."]}, "run_times": {"this_property": ["r²SCAN single point, 6 runs (2 atoms): from 3 s (7×7×7 k-mesh, spin-polarised) to 5 s (520 k-points) on 4 vCPUs, summing to 24 s.", "r²SCAN relaxation, 2 runs (2 atoms): 4 s (8×8×8 k-mesh, 5 steps) and 5 s (7×7×7 k-mesh, 4 steps) on 4 vCPUs.", "r²SCAN relaxation (130 atoms, 2×2×2 k-mesh, 4 steps): 78 s on 16 vCPUs (AMD EPYC).", "r²SCAN single point with band energies, 6 runs (2 atoms): from 2 s (7×7×7 k-mesh, bands at 73 k-points) to 4 s (65 k-points, bands at 2 k-points) on 4 vCPUs, summing to 20 s.", "r²SCAN single point with band energies (130 atoms, 1 k-point, bands at 1 k-point): 19 s on 16 vCPUs (AMD EPYC).", "The learned potential PET-MAD, first guess at the structure, which DFT may not use (2 atoms): 13 s on 4 vCPUs (AMD EPYC).", "The learned potential PET-MAD, relaxations of the shaken end members, with the choice of their supercell (130 atoms): 45 s on 4 vCPUs (AMD EPYC).", "HSE06 single point with band energies, 4 runs (2 atoms, bands at 2 k-points): from 4 s (7×7×7 k-mesh) to 6 s (65 k-points) on 16 vCPUs (AMD EPYC), summing to 20 s.", "icet and the learned potential PET-MAD, search for a special quasirandom structure, and its relaxation to start DFT from (130 atoms): 97 s on 4 vCPUs (AMD EPYC).", "r²SCAN+SOC single point with band energies, 2 runs (2 atoms, 65 k-points, bands at 2 k-points): 4 s each on 4 vCPUs (AMD EPYC).", "HSE06 single point with unfolded bands (130 atoms, 1 k-point, bands at 1 k-point): 10 min on 16 vCPUs (AMD EPYC).", "Together these used 3.5 vCPU-hours.", "Its runs, timed or not, include those on its pure end members."]}}